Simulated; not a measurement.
{"material": "amorphous SiO₂/largely crystalline HfO₂ with an oxide layer of 75% V and 25% Ta", "family": "dipole layers between amorphous silica and largely crystalline hafnia", "design": {"dopant": "Ta", "codopant": "V", "share": 75}, "added_cations_1e14_per_cm2": {"Ta": 1.81, "V": 5.44}, "method": "Learned potentials made this structure. NEP89 quenched the two films, and PET-MAD relaxed them, and then, with every mass set to 25 u, melted the middle of the stack at 5000 K, held it at 3200 K for 4.5 ps, cooled it to 1400 K in 9 ps and then to 100 K, and relaxed it. r²SCAN at 500 eV (PAW, Γ point, dipole correction) then relaxed it for up to 12 steps, towards 0.12 eV/Å. Atoms tagged 0 stayed where the potentials put them, and those tagged 2 moved as one body. The undoped stacks' and crystalline oxides' values were calculated beforehand in the DFT code, with the same PAW files. A threshold shift is the vacuum step of a blank, which is the same stack with a layer of HfO₂, less this stack's.", "check_against_measurements": "This method missed its check: for six elements, differences between mean shifts were 0.32 V off, where 0.25 was allowed and predicting no change gives 0.44. That supports a large change's direction, and not its size. The other quantities are unchecked. No measured shift was compared for V.", "limits": "There is no silicon channel, gate metal or fixed charge, and the layer was put at the interface by hand. The potentials have no explicit long-range electrostatics. PET-MAD's energies favour large dipoles more than r²SCAN's do, so it probably exaggerates differences between layers. The slab's free faces can set its gap. The melt's height is fixed by an assumed volume for each oxide, which the added thickness mostly repeats.", "note": "This is one small glass. Its step scatters from glass to glass by 0.6 to 1.2 V, depending on the layer, so only the mean of many is a prediction. A state's shares are as the DFT code divides it among the atoms, and another division would give other shares.", "zero_of_the_shifts": "The blank only adds HfO₂ to HfO₂, which should shift nothing, yet its vacuum step lies 0.26 ± 0.05 V from that of the stack with no layer, for an unknown cause. So the zero of these shifts is unsure by about that much, and those from the blank were mostly more negative than the measured ones.", "threshold_shift_of_all_cells_V": {"mean": -0.383, "standard_error": 0.068, "cells": 124, "mean_from_the_stack_with_no_layer": -0.123}, "r2SCAN": {"vacuum_step_hafnia_less_silica_eV": -1.028, "slab_gap_eV": 1.946, "highest_filled_state_shares": {"O": 0.94, "Si": 0.0, "Hf": 0.06, "V": 0.0, "Ta": 0.0}, "lowest_empty_state_shares": {"O": 0.29, "Si": 0.01, "Hf": 0.01, "V": 0.68, "Ta": 0.01}, "threshold_shift_V": -0.202, "largest_force_left_eV_per_angstrom": 0.25, "dopants": {"Ta": {"effective_coordination_number": 4.54, "oxygen_bond_angstrom": 1.901, "share_of_its_oxygens_on_Si": 0.1, "share_of_its_oxygens_on_Hf": 0.8}, "V": {"effective_coordination_number": 3.84, "oxygen_bond_angstrom": 1.711, "share_of_its_oxygens_on_Si": 0.09, "share_of_its_oxygens_on_Hf": 0.73}}, "Si_O_Si_bridges": 46, "oxygens_on_one_Si": 4, "O_O_bonds": 0}, "structure_from_the_learned_potentials": {"cell_angstrom": [10.5, 10.5, 30.0], "elements": "O Si O O Si Si O O O O O Si O Si O Si O O Si O O O O Si Si O Si O Si O Si O O O Si Si O O Si O O O Si O Si O Si Si Si O O O Si Si O O O Si O O O O O O O Si O O O O O O O O O Hf Hf O O O O O O O O Hf O O O O O O O Hf O O O O O O Hf Hf O O O O Hf O Hf Hf O O O Hf Hf O O O O Hf O O O Hf O Hf O O O Hf Hf Hf O Hf O Hf O Hf Hf Hf Hf O O Hf O O V O Ta O O O O O O V O V O V O O O O V V O O O Ta O O", "tags": "1000001100100110001011011011110010101011100100010011000011100010000010102122111222221221122212122111122111111221111212211121222222222211112211111111111111111111111111111111", "positions_angstrom": [[8.383, 9.497, 9.649], [5.124, 1.172, 6.249], [5.323, 3.706, 8.587], [8.865, 1.651, 5.952], [7.66, 2.62, 6.471], [10.136, 1.412, 6.922], [7.832, 1.774, 12.521], [3.929, 0.463, 10.424], [8.237, 4.099, 6.218], [4.528, 6.225, 8.593], [10.138, 9.14, 11.774], [8.641, 9.618, 8.079], [7.549, 8.554, 5.227], [3.754, 1.102, 11.92], [2.968, 2.491, 11.759], [0.167, 6.698, 8.613], [8.772, 8.165, 7.377], [3.753, 8.69, 9.054], [2.945, 10.043, 9.485], [9.89, 0.076, 7.8], [1.089, 3.441, 10.202], [5.218, 1.388, 12.56], [0.75, 8.021, 7.817], [9.622, 7.611, 11.477], [0.375, 10.486, 11.186], [2.434, 0.303, 8.113], [7.242, 8.836, 10.606], [8.005, 7.718, 11.472], [2.396, 3.817, 11.067], [3.397, 4.45, 10.014], [5.025, 7.752, 8.638], [9.002, 6.321, 5.408], [6.34, 1.856, 10.291], [10.246, 2.674, 7.951], [9.308, 2.383, 12.19], [6.013, 2.256, 8.784], [5.293, 0.439, 18.787], [3.163, 4.462, 7.19], [10.389, 2.529, 9.604], [2.354, 4.891, 12.311], [6.704, 10.034, 11.528], [3.552, 1.296, 5.869], [1.809, 5.321, 6.887], [2.938, 0.207, 12.971], [9.44, 5.14, 6.437], [1.423, 5.681, 8.44], [2.34, 0.419, 6.503], [9.357, 5.276, 13.578], [8.935, 7.883, 5.768], [7.305, 10.165, 7.354], [1.739, 9.781, 10.573], [9.669, 3.677, 13.175], [4.047, 4.688, 8.582], [1.264, 8.144, 6.268], [5.156, 1.198, 7.887], [0.493, 4.634, 6.167], [6.144, 8.046, 9.754], [6.572, 1.139, 11.72], [9.185, 2.927, 10.64], [9.471, 5.82, 7.914], [0.996, 1.225, 6.097], [10.416, 8.448, 5.364], [9.864, 6.358, 12.471], [2.024, 6.709, 6.021], [6.22, 2.295, 5.759], [6.49, 9.203, 6.306], [7.465, 2.416, 8.075], [5.609, 8.139, 7.162], [10.277, 7.128, 10.086], [2.268, 9.375, 5.98], [0.112, 0.957, 9.904], [5.518, 10.246, 5.572], [4.418, 5.014, 24.723], [9.793, 8.699, 15.765], [6.902, 10.262, 22.955], [8.377, 3.263, 24.342], [9.365, 6.204, 20.484], [3.282, 8.49, 20.386], [8.515, 0.285, 17.533], [1.653, 3.26, 22.956], [4.42, 8.512, 24.719], [6.9, 3.264, 22.96], [9.625, 3.271, 22.755], [4.421, 1.512, 24.72], [6.018, 7.123, 15.268], [5.788, 5.014, 23.25], [4.378, 10.265, 22.762], [5.801, 1.716, 21.182], [5.676, 4.652, 21.094], [1.653, 6.759, 22.958], [1.978, 1.508, 24.77], [9.672, 1.515, 24.708], [0.39, 1.168, 20.77], [0.539, 5.01, 23.241], [6.879, 4.867, 16.398], [7.232, 8.514, 24.771], [1.977, 5.007, 24.771], [3.098, 5.01, 21.463], [3.678, 2.002, 17.299], [4.251, 9.709, 15.348], [0.567, 2.737, 15.808], [0.542, 8.509, 23.239], [4.374, 6.765, 22.764], [6.779, 8.72, 18.19], [8.511, 8.156, 20.436], [6.475, 2.039, 16.639], [10.45, 10.29, 16.718], [0.229, 9.665, 18.672], [5.61, 8.721, 16.462], [0.543, 1.509, 23.238], [7.233, 1.512, 24.77], [2.453, 6.021, 14.804], [5.853, 8.994, 20.891], [9.953, 9.884, 20.505], [3.954, 3.482, 20.721], [1.978, 8.511, 24.77], [2.719, 10.396, 18.964], [6.902, 6.762, 22.96], [1.655, 10.26, 22.953], [0.691, 7.356, 15.521], [10.144, 5.755, 14.88], [2.176, 3.4, 14.568], [9.671, 5.015, 24.716], [1.672, 1.562, 19.286], [9.673, 8.511, 24.711], [8.378, 6.761, 24.343], [4.373, 3.268, 22.765], [9.625, 6.764, 22.754], [7.231, 5.012, 24.773], [3.123, 3.259, 24.349], [8.379, 10.261, 24.34], [5.79, 1.512, 23.248], [9.628, 10.263, 22.754], [3.125, 10.259, 24.346], [0.621, 8.353, 21.127], [7.014, 3.31, 20.652], [9.441, 3.744, 16.345], [2.45, 6.748, 21.063], [3.125, 6.759, 24.349], [5.791, 8.513, 23.248], [4.198, 10.342, 20.476], [7.911, 3.24, 18.826], [8.296, 4.792, 21.101], [2.371, 8.377, 18.344], [8.3, 6.181, 18.6], [10.445, 1.175, 12.324], [7.784, 0.904, 16.195], [7.705, 5.348, 13.825], [2.524, 9.96, 14.685], [1.573, 4.289, 16.884], [1.055, 6.876, 17.411], [8.019, 0.07, 20.043], [3.16, 1.592, 20.767], [5.275, 3.204, 19.068], [1.261, 0.815, 15.212], [1.431, 5.012, 18.365], [1.778, 9.212, 16.518], [5.178, 1.915, 17.89], [0.654, 5.572, 21.058], [2.993, 4.741, 13.982], [2.534, 6.31, 19.104], [4.108, 8.125, 17.552], [4.859, 4.775, 14.306], [1.703, 8.441, 14.068], [7.192, 9.108, 19.797], [6.337, 5.5, 14.922], [10.264, 4.816, 18.732], [2.234, 3.597, 19.302], [6.946, 10.084, 15.568], [8.425, 4.57, 17.695], [0.634, 1.746, 17.537], [9.297, 1.29, 15.389]]}, "structure_after_r2SCAN": {"cell_angstrom": [10.5, 10.5, 30.0], "elements": "O Si O O Si Si O O O O O Si O Si O Si O O Si O O O O Si Si O Si O Si O Si O O O Si Si O O Si O O O Si O Si O Si Si Si O O O Si Si O O O Si O O O O O O O Si O O O O O O O O O Hf Hf O O O O O O O O Hf O O O O O O O Hf O O O O O O Hf Hf O O O O Hf O Hf Hf O O O Hf Hf O O O O Hf O O O Hf O Hf O O O Hf Hf Hf O Hf O Hf O Hf Hf Hf Hf O O Hf O O V O Ta O O O O O O V O V O V O O O O V V O O O Ta O O", "tags": "1000001100100110001011011011110010101011100100010011000011100010000010102122111222221221122212122111122111111221111212211121222222222211112211111111111111111111111111111111", "positions_angstrom": [[8.382, 9.504, 9.653], [5.124, 1.172, 6.249], [5.323, 3.706, 8.587], [8.865, 1.651, 5.952], [7.66, 2.62, 6.471], [10.136, 1.412, 6.922], [7.771, 1.702, 12.507], [3.89, 0.433, 10.425], [8.237, 4.099, 6.218], [4.528, 6.225, 8.593], [10.154, 9.062, 11.769], [8.641, 9.618, 8.079], [7.549, 8.554, 5.227], [3.682, 1.03, 11.932], [2.857, 2.398, 11.734], [0.167, 6.698, 8.613], [8.772, 8.165, 7.377], [3.753, 8.69, 9.054], [2.927, 10.02, 9.477], [9.89, 0.076, 7.8], [1.008, 3.468, 10.211], [5.15, 1.364, 12.543], [0.75, 8.021, 7.817], [9.61, 7.544, 11.492], [0.373, 10.406, 11.15], [2.434, 0.303, 8.113], [7.242, 8.816, 10.603], [7.998, 7.696, 11.468], [2.35, 3.759, 11.044], [3.372, 4.378, 9.995], [5.025, 7.752, 8.638], [9.002, 6.321, 5.408], [6.308, 1.83, 10.285], [10.246, 2.674, 7.951], [9.248, 2.26, 12.12], [6.013, 2.256, 8.784], [5.204, -0.308, 18.473], [3.163, 4.462, 7.19], [10.382, 2.485, 9.593], [2.29, 4.806, 12.306], [6.643, 9.994, 11.508], [3.552, 1.296, 5.869], [1.809, 5.321, 6.887], [2.916, 0.068, 12.957], [9.44, 5.14, 6.437], [1.423, 5.681, 8.44], [2.34, 0.419, 6.503], [9.281, 5.098, 13.48], [8.935, 7.883, 5.768], [7.305, 10.165, 7.354], [1.723, 9.683, 10.536], [9.668, 3.547, 13.045], [4.047, 4.688, 8.582], [1.264, 8.144, 6.268], [5.156, 1.198, 7.887], [0.493, 4.634, 6.167], [6.158, 8.02, 9.738], [6.501, 1.095, 11.708], [9.107, 2.775, 10.566], [9.471, 5.82, 7.914], [0.996, 1.225, 6.097], [10.416, 8.448, 5.364], [9.819, 6.265, 12.464], [2.024, 6.709, 6.021], [6.22, 2.295, 5.759], [6.49, 9.203, 6.306], [7.465, 2.416, 8.075], [5.609, 8.139, 7.162], [10.257, 7.086, 10.086], [2.268, 9.375, 5.98], [0.213, 0.93, 9.88], [5.518, 10.246, 5.572], [4.301, 4.26, 24.526], [9.737, 8.403, 15.475], [6.786, 9.509, 22.759], [8.26, 2.509, 24.146], [9.292, 5.508, 20.282], [3.191, 7.757, 20.16], [8.403, -0.272, 17.36], [1.536, 2.506, 22.76], [4.303, 7.758, 24.523], [6.783, 2.51, 22.763], [9.508, 2.518, 22.558], [4.304, 0.759, 24.524], [5.947, 6.678, 15.115], [5.671, 4.26, 23.053], [4.261, 9.511, 22.566], [5.645, 0.98, 20.957], [5.611, 3.873, 20.899], [1.536, 6.006, 22.762], [1.861, 0.754, 24.574], [9.556, 0.761, 24.512], [0.248, 0.485, 20.801], [0.422, 4.256, 23.045], [6.825, 4.364, 16.15], [7.115, 7.76, 24.574], [1.86, 4.254, 24.575], [3.09, 4.287, 21.124], [3.608, 1.306, 16.936], [4.217, 9.3, 15.259], [0.585, 2.316, 15.708], [0.425, 7.755, 23.043], [4.257, 6.011, 22.568], [6.734, 8.05, 18.003], [8.412, 7.48, 20.26], [6.376, 1.474, 16.423], [10.355, 9.911, 16.553], [0.159, 9.448, 18.614], [5.506, 8.229, 16.338], [0.426, 0.755, 23.042], [7.116, 0.758, 24.573], [2.43, 5.684, 14.883], [5.75, 8.254, 20.681], [9.79, 9.219, 20.408], [3.885, 2.643, 20.544], [1.861, 7.757, 24.574], [2.692, 9.717, 18.767], [6.785, 6.009, 22.764], [1.538, 9.507, 22.757], [0.629, 7.045, 15.385], [9.982, 5.481, 14.85], [2.122, 3.082, 14.451], [9.554, 4.261, 24.519], [1.439, 0.701, 19.198], [9.556, 7.758, 24.514], [8.262, 6.007, 24.147], [4.256, 2.514, 22.568], [9.508, 6.01, 22.558], [7.114, 4.259, 24.576], [3.006, 2.505, 24.152], [8.262, 9.508, 24.144], [5.673, 0.758, 23.052], [9.511, 9.51, 22.558], [3.008, 9.505, 24.15], [0.47, 7.634, 20.913], [6.964, 2.592, 20.453], [9.431, 3.296, 16.154], [2.386, 6.02, 20.879], [3.008, 6.005, 24.152], [5.674, 7.76, 23.052], [4.13, 9.643, 20.25], [7.762, 2.648, 18.578], [8.228, 4.08, 20.891], [2.303, 7.762, 18.121], [8.204, 5.581, 18.432], [10.377, 1.065, 12.274], [7.685, 0.341, 15.997], [7.618, 5.078, 13.592], [2.501, 9.608, 14.6], [1.56, 3.793, 16.87], [0.792, 6.71, 17.286], [7.892, -0.597, 19.888], [2.999, 0.797, 20.632], [5.103, 2.452, 18.848], [1.152, 0.434, 15.051], [1.355, 4.156, 18.467], [1.732, 8.887, 16.383], [5.061, 1.219, 17.617], [0.595, 4.826, 20.843], [2.926, 4.464, 13.943], [2.298, 5.6, 18.866], [3.993, 7.412, 17.268], [4.779, 4.39, 14.112], [1.751, 8.101, 13.904], [7.096, 8.42, 19.615], [6.272, 5.081, 14.722], [10.126, 4.158, 18.611], [2.077, 2.746, 19.225], [6.894, 9.502, 15.356], [8.32, 4.005, 17.487], [0.588, 1.294, 17.42], [9.192, 0.819, 15.261]]}, "run_times": ["melt and quench of 2 cells with the learned potential PET-MAD, 64 runs (172 atoms): 4,335 to 5,712 s each on 4 vCPUs (AMD EPYC).", "r²SCAN relaxation, 128 runs (172 atoms): 114 to 1,247 s each on 16 vCPUs (AMD EPYC, Intel Xeon).", "HSE06 single point, 4 runs (172 atoms): 740 to 2,369 s each on 16 vCPUs (AMD EPYC, Intel Xeon)."]}